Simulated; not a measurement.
{"formula": "FeAl", "space_group": "Pm-3m", "property": "relaxed structure and ground state", "method": {"name": "vdW-DF-cx", "program": "VASP 6.6.1", "in_general": "The crystal is relaxed with density functional theory in VASP, a plane-wave PAW code, using vdW-DF-cx, a nonlocal van der Waals functional, with spin. DFT starts from a learned potential's guess (PET-MAD or PET-OMat) where that lies near the starting structure, and from the starting structure too where the guess goes far. A few collinear magnetic orders are tried wherever a moment survives, and the relaxation keeps the starting symmetry unless such an order lowers it. All this is at 0 K, for perfectly ordered crystals, without zero-point energy, spin–orbit coupling or a Hubbard U. VASP gives the energies, forces and stresses, and our own optimiser moves the atoms and the cell, with the stress corrected for the finite cutoff.", "caveats": ["This functional's exchange is a GGA's, which makes a magnetic insulator's gap far too narrow, or closes it. In our test rev-vdW-DF2 gave NiCl₂ 1.0 eV, where HSE06 gave 4.2."]}, "notes": ["This functional's exchange is a GGA's, which makes a magnetic insulator's gap far too narrow, or closes it. In our test rev-vdW-DF2 gave NiCl₂ 1.0 eV, where HSE06 gave 4.2."], "structure": {"cell": {"a": 2.852}, "sites": [["Fe", "1a", 0, 0, 0], ["Al", "1b", 0.5, 0.5, 0.5]], "relaxed_in": "vdW-DF-cx", "starting_structure": "a measured one from the Crystallography Open Database", "before_relaxation": {"space_group": "Pm-3m", "cell": {"a": 2.91}, "sites": [["Fe", "1a", 0, 0, 0], ["Al", "1b", 0.5, 0.5, 0.5]]}}, "values": {"volume_Å3_per_atom": 11.6, "density_g_per_cm3": 5.93, "formation_energy_eV_per_atom": -0.33, "band_gap_eV": 0.0, "magnetic_order": "ferromagnetic", "net_spin_moment_μB_per_formula_unit": 0.68, "largest_atomic_spin_moment_μB": 0.71}, "measured": ["Measured at an unlisted temperature: a = 2.910 Å (Makhlouf et al., Journal of Magnetism and Magnetic Materials 135, 257, 1994; COD 1541193). The relaxed volume is 5.9% smaller."], "notes_on_the_results": {"notes": ["Relaxed FeAl: space group Pm-3m, 2 atoms in the primitive cell, 11.60 Å³ per atom, 5.93 g/cm³", "Neighbours: Fe has 8 Al at 2.47 Å and 6 Fe at 2.85 Å. Al has 8 Fe at 2.47 Å and 6 Al at 2.85 Å.", "Formation energy: −0.330 eV per atom, from ferromagnetic bcc Fe (space group Im-3m) and fcc Al (space group Fm-3m).", "Magnetism: ferromagnetic, with a net moment of 0.68 μB per formula unit (μ₀M = 0.342 T). The moments within atomic spheres, whose radii are about 0.4 of each atom's shortest bond and so grow with it, are Fe 0.71 μB.", "This is the lowest state found from 11 collinear starts. On the structure relaxed from parallel spins, rougher runs with fewer k-points give the states these energies in meV per Fe, by the share of Fe–Fe pairs that are opposed: parallel, 0; 1/6 at 2.85 Å, +7.8; 1/3 at 2.85 Å, +21; half at 2.85 Å, +25. With each relaxed and with the full k-points, the best other state of short period (2/3 at 2.85 Å) lies 14.3 meV per Fe higher. An order that turns over less often, as with two layers up and two down, or unevenly, as with one spin in four, lies closer to parallel spins, at +5.2 meV per Fe with the full k-points, but isn't counted as the best other state. The list leaves out further states, from +29 up.", "Band gap (vdW-DF-cx): none, so it is a metal. The density of states at the Fermi level, averaged over about 0.1 eV, is 1.04 per eV per atom. Its spin polarisation is 75%, in favour of the minority spin."]}, "run_times": {"this_calculation": ["VASP, vdW-DF-cx single point, 15 runs: from 9 s (2 atoms, 13×13×13 k-mesh, light settings) to 3.4 min (8 atoms, 1,728 k-points, spin-polarised) on 16 vCPUs, summing to 13 min.", "The learned potential PET-OMat, finite-difference Hessian to precondition DFT's relaxation, 11 runs: from 8 s (2 atoms) to 10 s (4 atoms) on 4 vCPUs (AMD EPYC), summing to 1.7 min.", "VASP, vdW-DF-cx relaxation, 11 runs (spin-polarised): from 50 s (2 atoms, 2,048 k-points, 2 steps) to 9.0 min (8 atoms, 1,728 k-points, 3 steps) on 16 vCPUs, summing to 43 min.", "VASP, vdW-DF-cx single point with band energies (2 atoms, 6,912 k-points, bands at 176 k-points, spin-polarised): 46 s on 16 vCPUs (AMD EPYC).", "Together these used 15 vCPU-hours."]}}